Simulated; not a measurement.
{"material": "amorphous SiO₂/largely crystalline HfO₂ with an oxide layer of 50% Al and 50% Bi", "family": "dipole layers between amorphous silica and largely crystalline hafnia", "design": {"dopant": "Bi", "codopant": "Al", "share": 50}, "added_cations_1e14_per_cm2": {"Al": 3.63, "Bi": 3.63}, "method": "Learned potentials made this structure. NEP89 quenched the two films, and PET-MAD relaxed them, and then, with every mass set to 25 u, melted the middle of the stack at 5000 K, held it at 3200 K for 4.5 ps, cooled it to 1400 K in 9 ps and then to 100 K, and relaxed it. r²SCAN at 500 eV (PAW, Γ point, dipole correction) then relaxed it for up to 12 steps, towards 0.12 eV/Å. Atoms tagged 0 stayed where the potentials put them, and those tagged 2 moved as one body. The undoped stacks' and crystalline oxides' values were calculated beforehand in the DFT code, with the same PAW files. A threshold shift is the vacuum step of a blank, which is the same stack with a layer of HfO₂, less this stack's.", "check_against_measurements": "This method missed its check: for six elements, differences between mean shifts were 0.32 V off, where 0.25 was allowed and predicting no change gives 0.44. That supports a large change's direction, and not its size. The other quantities are unchecked. Measured with Al alone, in other stacks: +40 mV for each 10¹⁴/cm² (Suarez-Segovia et al., IEEE Electron Device Letters), and +0.12 V for 0.56 nm of its oxide (Zheng et al., IEEE Transactions on Electron Devices, 2022). No measured shift was compared for Bi.", "limits": "There is no silicon channel, gate metal or fixed charge, and the layer was put at the interface by hand. The potentials have no explicit long-range electrostatics. PET-MAD's energies favour large dipoles more than r²SCAN's do, so it probably exaggerates differences between layers. The slab's free faces can set its gap. The melt's height is fixed by an assumed volume for each oxide, which the added thickness mostly repeats.", "note": "This is one small glass. Its step scatters from glass to glass by 0.6 to 1.2 V, depending on the layer, so only the mean of many is a prediction. A state's shares are as the DFT code divides it among the atoms, and another division would give other shares.", "zero_of_the_shifts": "The blank only adds HfO₂ to HfO₂, which should shift nothing, yet its vacuum step lies 0.26 ± 0.05 V from that of the stack with no layer, for an unknown cause. So the zero of these shifts is unsure by about that much, and those from the blank were mostly more negative than the measured ones.", "threshold_shift_of_all_cells_V": {"mean": -0.333, "standard_error": 0.073, "cells": 126, "mean_from_the_stack_with_no_layer": -0.07}, "r2SCAN": {"vacuum_step_hafnia_less_silica_eV": 0.352, "slab_gap_eV": 3.097, "highest_filled_state_shares": {"O": 0.8, "Si": 0.03, "Hf": 0.01, "Al": 0.01, "Bi": 0.15}, "lowest_empty_state_shares": {"O": 0.6, "Si": 0.4, "Hf": 0.0, "Al": 0.0, "Bi": 0.0}, "threshold_shift_V": -1.149, "largest_force_left_eV_per_angstrom": 0.114, "dopants": {"Al": {"effective_coordination_number": 4.09, "oxygen_bond_angstrom": 1.778, "share_of_its_oxygens_on_Si": 0.31, "share_of_its_oxygens_on_Hf": 0.56}, "Bi": {"effective_coordination_number": 4.06, "oxygen_bond_angstrom": 2.24, "share_of_its_oxygens_on_Si": 0.28, "share_of_its_oxygens_on_Hf": 0.61}}, "Si_O_Si_bridges": 40, "oxygens_on_one_Si": 15, "O_O_bonds": 0}, "structure_from_the_learned_potentials": {"cell_angstrom": [10.5, 10.5, 29.0], "elements": "O Si O O Si O O O Si O O O Si Si O O Si O O Si Si Si O O O O O O O Si Si O O Si O Si Si O Si O O O O O O O Si O O Si O Si O Si O Si O O O Si O O O Si O O Si Si O O O O O O Hf O O Hf O Hf O Hf O O Hf O O O O O O Hf O O Hf Hf O O Hf O Hf O O O O O O Hf Hf Hf O Hf O Hf Hf O Hf O O O O Hf O O O Hf Hf O O Hf O O O Hf O O Hf O O O Hf O O O Al O O O Al Al O Bi O O Bi O O O O O O Bi Al Bi", "tags": "11101001111001111000000001101101110011010000100011111010011010010000101122212222121121212211212111112211211111222112112211221221122212111222122111111111111111111111", "positions_angstrom": [[6.969, 10.475, 14.108], [0.92, 8.67, 10.9], [5.977, 6.167, 9.137], [5.727, 4.44, 7.335], [4.65, 5.38, 16.099], [9.86, 3.636, 5.935], [4.069, 10.345, 7.674], [3.54, 8.739, 12.638], [1.997, 1.548, 11.04], [7.044, 3.918, 9.763], [4.751, 0.248, 15.39], [3.89, 1.062, 5.331], [5.192, 7.603, 6.119], [5.671, 1.283, 10.967], [1.642, 3.071, 11.545], [3.164, 5.835, 9.231], [1.533, 6.011, 9.307], [2.062, 2.992, 5.684], [9.553, 6.292, 6.093], [6.739, 4.906, 8.492], [4.602, 10.347, 6.128], [10.162, 10.208, 6.561], [0.714, 2.523, 7.871], [4.682, 3.587, 5.247], [3.867, 2.398, 7.59], [5.995, 2.556, 14.463], [2.34, 9.366, 10.422], [0.279, 1.008, 5.764], [8.84, 2.113, 9.072], [9.045, 9.123, 9.016], [3.622, 2.554, 5.97], [0.756, 4.709, 9.83], [4.782, 2.303, 11.819], [6.174, 1.059, 15.062], [6.201, 0.14, 6.296], [4.479, 6.776, 8.963], [7.711, 9.133, 14.681], [0.581, 1.219, 10.233], [4.22, 1.172, 8.616], [1.02, 7.205, 10.254], [7.399, 4.626, 5.359], [4.439, 8.884, 5.421], [8.222, 4.952, 7.806], [5.248, 6.187, 5.324], [5.634, 1.418, 9.306], [1.017, 6.368, 7.8], [5.783, 4.693, 5.742], [9.318, 7.638, 8.429], [9.138, 9.582, 15.337], [0.387, 4.117, 11.33], [4.46, 7.905, 10.135], [3.889, 9.085, 11.108], [0.749, 8.75, 12.473], [8.778, 4.847, 6.259], [5.051, 10.256, 11.109], [7.301, 9.563, 6.799], [8.658, 9.953, 6.02], [3.09, 1.363, 9.807], [3.943, 4.471, 14.984], [10.303, 7.266, 7.184], [7.272, 1.682, 11.186], [10.142, 0.188, 8.115], [4.367, 7.405, 7.49], [8.106, 2.827, 10.366], [7.586, 9.566, 8.401], [0.325, 8.695, 6.531], [10.347, 1.604, 8.882], [0.586, 2.57, 6.256], [9.359, 3.46, 11.202], [6.732, 8.081, 6.396], [9.906, 9.285, 10.321], [10.458, 2.921, 19.748], [8.808, 9.474, 21.739], [5.309, 6.751, 21.938], [1.81, 8.225, 23.324], [7.002, 5.338, 19.858], [3.551, 1.829, 23.747], [0.056, 0.389, 22.217], [5.302, 4.222, 21.741], [0.056, 5.638, 22.224], [8.752, 0.199, 18.3], [5.311, 8.224, 23.328], [5.248, 7.642, 18.175], [3.556, 2.881, 20.112], [7.057, 0.387, 22.225], [0.773, 10.338, 17.403], [7.055, 1.827, 23.753], [6.996, 2.831, 19.861], [0.059, 9.52, 23.691], [1.807, 6.75, 21.936], [6.489, 4.771, 13.136], [8.646, 4.079, 19.626], [1.806, 1.501, 21.932], [0.21, 0.16, 20.033], [8.803, 2.974, 23.328], [1.876, 9.376, 19.401], [3.566, 0.13, 20.095], [7.337, 8.074, 19.543], [6.959, 1.307, 18.38], [9.38, 8.012, 17.724], [1.803, 2.973, 23.325], [7.062, 9.52, 23.701], [0.169, 2.545, 16.571], [6.987, 0.058, 20.155], [3.558, 7.081, 23.747], [3.64, 5.413, 20.081], [9.291, 5.131, 17.793], [5.248, 3.938, 19.581], [0.195, 8.751, 16.078], [0.186, 6.55, 18.497], [0.055, 1.826, 23.749], [3.557, 5.638, 22.222], [8.808, 6.751, 21.937], [4.779, 9.091, 16.569], [1.797, 3.812, 19.684], [8.806, 1.504, 21.935], [8.991, 9.248, 19.629], [5.746, 10.083, 18.039], [3.561, 9.523, 23.699], [0.06, 7.078, 23.752], [3.461, 8.132, 19.774], [10.337, 1.486, 18.292], [5.314, 9.471, 21.742], [5.307, 1.5, 21.939], [5.082, 2.214, 18.304], [8.81, 8.224, 23.325], [7.056, 5.636, 22.226], [10.432, 5.416, 20.138], [6.267, 5.304, 15.875], [3.556, 0.387, 22.222], [7.046, 4.269, 23.702], [1.813, 9.472, 21.738], [7.029, 1.283, 16.394], [5.303, 2.975, 23.327], [1.734, 7.827, 17.82], [8.587, 4.168, 15.14], [5.502, 9.037, 19.724], [8.797, 4.223, 21.744], [7.061, 7.077, 23.753], [1.803, 4.222, 21.742], [3.408, 6.599, 18.394], [0.049, 4.269, 23.698], [3.552, 4.272, 23.699], [8.554, 2.757, 17.962], [2.108, 9.622, 13.193], [3.272, 10.257, 17.6], [0.013, 6.936, 15.332], [0.387, 5.212, 12.481], [6.89, 4.082, 14.697], [9.346, 3.689, 16.62], [1.761, 9.666, 14.947], [9.318, 6.142, 13.761], [6.688, 8.558, 15.925], [7.981, 7.936, 13.661], [7.312, 6.918, 17.59], [1.768, 5.242, 18.235], [3.998, 6.915, 16.234], [2.177, 0.701, 12.39], [2.011, 2.031, 18.39], [0.223, 8.112, 19.866], [4.566, 4.927, 17.731], [4.545, 4.189, 12.842], [3.62, 1.459, 18.945], [2.228, 1.016, 16.145]]}, "structure_after_r2SCAN": {"cell_angstrom": [10.5, 10.5, 29.0], "elements": "O Si O O Si O O O Si O O O Si Si O O Si O O Si Si Si O O O O O O O Si Si O O Si O Si Si O Si O O O O O O O Si O O Si O Si O Si O Si O O O Si O O O Si O O Si Si O O O O O O Hf O O Hf O Hf O Hf O O Hf O O O O O O Hf O O Hf Hf O O Hf O Hf O O O O O O Hf Hf Hf O Hf O Hf Hf O Hf O O O O Hf O O O Hf Hf O O Hf O O O Hf O O Hf O O O Hf O O O Al O O O Al Al O Bi O O Bi O O O O O O Bi Al Bi", "tags": "11101001111001111000000001101101110011010000100011111010011010010000101122212222121121212211212111112211211111222112112211221221122212111222122111111111111111111111", "positions_angstrom": [[7.26, 10.541, 13.766], [0.951, 8.661, 10.866], [5.978, 6.166, 9.131], [5.727, 4.44, 7.335], [4.959, 5.397, 15.8], [9.86, 3.636, 5.935], [4.069, 10.345, 7.674], [3.619, 8.743, 12.576], [2.013, 1.57, 11.019], [7.048, 3.92, 9.756], [5.038, 0.256, 15.089], [3.89, 1.062, 5.331], [5.192, 7.603, 6.119], [5.703, 1.307, 10.927], [1.671, 3.086, 11.525], [3.175, 5.826, 9.219], [1.544, 5.996, 9.294], [2.062, 2.992, 5.684], [9.553, 6.292, 6.093], [6.739, 4.906, 8.492], [4.602, 10.347, 6.128], [10.162, 10.208, 6.561], [0.714, 2.523, 7.871], [4.682, 3.587, 5.247], [3.867, 2.398, 7.59], [6.245, 2.552, 14.189], [2.367, 9.36, 10.372], [0.279, 1.008, 5.764], [8.846, 2.126, 9.06], [9.046, 9.117, 9.024], [3.622, 2.554, 5.97], [0.771, 4.686, 9.783], [4.796, 2.333, 11.747], [6.457, 1.069, 14.775], [6.201, 0.14, 6.296], [4.479, 6.776, 8.963], [7.95, 9.175, 14.348], [0.593, 1.227, 10.225], [4.22, 1.172, 8.616], [1.037, 7.197, 10.227], [7.399, 4.626, 5.359], [4.439, 8.884, 5.421], [8.222, 4.952, 7.806], [5.248, 6.187, 5.324], [5.65, 1.434, 9.264], [1.017, 6.368, 7.8], [5.783, 4.693, 5.742], [9.318, 7.638, 8.429], [9.355, 9.585, 15.087], [0.418, 4.128, 11.299], [4.492, 7.918, 10.102], [3.926, 9.106, 11.052], [0.823, 8.722, 12.44], [8.778, 4.847, 6.259], [5.078, 10.279, 11.039], [7.301, 9.563, 6.799], [8.658, 9.953, 6.02], [3.09, 1.368, 9.784], [4.197, 4.524, 14.676], [10.303, 7.266, 7.184], [7.298, 1.685, 11.15], [10.142, 0.188, 8.115], [4.367, 7.405, 7.49], [8.128, 2.848, 10.366], [7.586, 9.566, 8.401], [0.325, 8.695, 6.531], [10.347, 1.604, 8.882], [0.586, 2.57, 6.256], [9.395, 3.467, 11.183], [6.732, 8.081, 6.396], [9.933, 9.277, 10.311], [10.777, 2.961, 19.484], [9.114, 9.543, 21.446], [5.614, 6.82, 21.645], [2.115, 8.294, 23.031], [7.332, 5.407, 19.386], [3.856, 1.899, 23.454], [0.361, 0.458, 21.924], [5.607, 4.291, 21.448], [0.361, 5.707, 21.932], [9.056, 0.2, 18.035], [5.616, 8.294, 23.035], [5.528, 7.667, 17.928], [3.873, 2.875, 19.819], [7.362, 0.456, 21.932], [1.087, 10.335, 17.23], [7.36, 1.896, 23.46], [7.302, 2.896, 19.577], [0.364, 9.59, 23.398], [2.112, 6.82, 21.643], [6.772, 4.726, 12.822], [8.996, 4.068, 19.331], [2.111, 1.57, 21.639], [0.498, 0.201, 19.774], [9.108, 3.043, 23.036], [2.158, 9.394, 19.125], [3.908, 0.156, 19.812], [7.592, 8.116, 19.359], [7.259, 1.314, 18.086], [9.604, 8.01, 17.547], [2.109, 3.042, 23.032], [7.367, 9.59, 23.408], [0.462, 2.471, 16.276], [7.248, 0.129, 19.862], [3.864, 7.15, 23.454], [3.933, 5.422, 19.775], [9.619, 5.08, 17.489], [5.533, 3.932, 19.276], [0.38, 8.804, 15.926], [0.482, 6.548, 18.173], [0.361, 1.895, 23.456], [3.862, 5.707, 21.93], [9.113, 6.82, 21.644], [5.116, 9.1, 16.251], [2.14, 3.837, 19.407], [9.111, 1.573, 21.642], [9.285, 9.249, 19.363], [6.077, 10.086, 17.727], [3.866, 9.592, 23.406], [0.365, 7.148, 23.459], [3.735, 8.152, 19.491], [10.638, 1.486, 18.063], [5.619, 9.541, 21.45], [5.612, 1.569, 21.646], [5.388, 2.234, 18.009], [9.115, 8.294, 23.032], [7.361, 5.706, 21.933], [10.702, 5.476, 19.836], [6.558, 5.282, 15.537], [3.861, 0.456, 21.929], [7.352, 4.338, 23.409], [2.118, 9.541, 21.445], [7.33, 1.286, 16.099], [5.608, 3.044, 23.034], [2.027, 7.842, 17.538], [8.857, 4.064, 14.857], [5.743, 9.112, 19.443], [9.103, 4.293, 21.451], [7.366, 7.146, 23.46], [2.109, 4.291, 21.449], [3.69, 6.63, 18.098], [0.354, 4.338, 23.405], [3.857, 4.341, 23.406], [8.875, 2.73, 17.697], [2.188, 9.615, 13.107], [3.596, 10.357, 17.345], [0.276, 6.941, 15.276], [0.462, 5.277, 12.386], [7.166, 4.034, 14.392], [9.644, 3.625, 16.324], [1.942, 9.687, 14.831], [9.492, 6.215, 13.718], [6.881, 8.595, 15.501], [8.283, 8.026, 13.285], [7.537, 6.799, 17.576], [2.072, 5.242, 17.943], [4.308, 6.927, 15.956], [2.227, 0.7, 12.338], [2.31, 2.071, 18.113], [0.539, 8.14, 19.574], [4.881, 4.945, 17.43], [4.778, 4.325, 12.574], [3.924, 1.442, 18.612], [2.502, 1.067, 15.902]]}, "run_times": ["melt and quench of 2 cells with the learned potential PET-MAD, 64 runs (164 atoms): 3,528 to 5,524 s each on 4 vCPUs (AMD EPYC).", "r²SCAN relaxation, 128 runs (164 atoms): 132 to 892 s each on 16 vCPUs (AMD EPYC, Intel Xeon).", "HSE06 single point, 4 runs (164 atoms): 434 to 742 s each on 16 vCPUs (AMD EPYC, Intel Xeon)."]}